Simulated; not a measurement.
{"reaction": "[GeCl(H₂O)₂]⁺ + Cl⁻ ⇌ [GeCl₂(H₂O)] + H₂O", "what": "Binding of Cl⁻, to give Ge(II) with 2 × chloride, at a net charge of 0", "ligand": {"name": "chloride", "as_a_neutral_molecule": "HCl", "SMILES_without_its_movable_protons,_and_with_its_donors_numbered": "[Cl-:1]"}, "about": "An equilibrium in water at 25 °C and infinite dilution, of the sort that decides what wet etches, cleans and polishes dissolve and keep in solution. A complex here has one central atom, and is given in its lowest form found, with whatever number of bound waters that has. Ions and ligands are crossed to fill series, so many of these species would really precipitate, polymerise or react further, or form too slowly to be seen, and none of that is considered.", "series": ["Binding of Cl⁻, to give M(II) with 2 × chloride, at a net charge of 0", "Binding of L, with a charge of −1, to give Ge(II) with 2 × L, at a net charge of 0", "Binding of Cl⁻, to give Ge(II) with n × chloride, at a net charge of +2 − n"], "method": {"solvent": "There are two models of the water, both inside a continuum. The fuller one gives each solute 12 explicit outer waters, beyond any that are bound to its centre. The other has no outer waters. The continuum has no hydrogen bonds, and hydrates small or highly charged ions too weakly, so without outer waters a reaction that neutralises charge is often too favourable by many powers of ten.", "structures": "The learned potential OrbMol-v2, with a cheap continuum and corrections from DFT, searched the number of bound waters, the donors, the protons' places, the shape and the conformation. The lowest forms were then relaxed in B3LYP-D4 by PySCF, in C-PCM water with SMD's radii, with def2-SVP on H to F, def2-TZVP on heavier atoms (less the main groups' f functions), and diffuse functions on N, chalcogens and halogens. They were ranked by their free energy in ωB97M-V, the main method, less 8 kJ/mol for each bound water, which is our estimate of its gain from outer waters. The lowest was given outer waters, as were any close second and any likely form with one or two more bound waters, which may last only among outer ones. The lowest of those was then taken, by that method and the potential's vibrations, or by DFT's own where those were in doubt. It's used in every method. The model with no outer waters uses the form from which that cluster was begun, which needn't be its own lowest. Except under its clusters, a species is described below as it is with no outer waters.", "outer_waters": "The learned potential searched about 250 arrangements of the outer waters on that form, and B3LYP-D4 relaxed the whole of the likeliest cluster in which the solute keeps its protons and ligands. Its vibrations are from one-sided differences of DFT's forces, less the potential's estimate of their anharmonic error. A solute X has the chemical potential of X(H₂O)₁₂, less that of (H₂O)₁₂ at a twelfth of the liquid's concentration. One minimum so stands for the liquid's many arrangements. Bound waters may come off as it relaxes, which leaves more than 12 outer ones, and those further ones are subtracted at water's own chemical potential. The solute's conformation isn't searched again among the waters, so it may keep an inner hydrogen bond that they would really open. A free ligand, or an ion with only water's ligands, usually has the mean of two or three independent searches. Any CCSD(T) value with outer waters is ωB97M-V's, plus what CCSD(T) changes in the reaction without them, in which each proton is for this counted as H₃O⁺ less H₂O. There is none if a species has another form among the waters.", "free_energies": "All methods share the terms for nuclear motion: a rigid rotor with B3LYP-D4's unscaled harmonic vibrations, from differences of its forces, with Grimme's free-rotor entropy for modes under about 100 cm⁻¹. Small imaginary wavenumbers, which waters' nearly free turns often give, count as real. The terms include the spin's multiplicity and the symmetry number, which for a complex and its clusters is that of its donors on the nearest ideal polyhedron, halved if it's chiral and its ligand isn't. A linear complex has the whole molecule's, if that is larger. Other forms, conformers and orbital degeneracy aren't counted. Solutes are at 1 mol/L, and water is the pure liquid.", "energies": "Final energies are single points by PySCF, in the def2-TZVPD basis with density fitting, in SMD's continuum of water at 25 °C, with SMD18's radii for Br and I and at least 2 Å for each metal. Elements past Kr have def2's scalar-relativistic core potentials, and there is no other relativity, no spin–orbit coupling and no counterpoise correction. The second continuum is C-PCM, with 1.2 times the van der Waals radii (1.32 Å for H, and at least 2.4 Å for metals) and no surface tensions. The values in a vacuum are on the same structures. There most ions with two or more negative charges don't bind their last electrons, which only the basis holds in. CCSD(T) is a composite estimate of its basis limit in a vacuum, with ωB97M-V's solvation energy added: Hartree–Fock in quadruple zeta, MP2's correlation extrapolated from triple and quadruple zeta (both by PySCF), and Psi4's DLPNO-CCSD(T) less its local MP2 in triple zeta, with its normal cut-offs, but for a tight one on pairs and looser ones on triples. The bases are jun-cc-pV(n+d)Z for H, B to F and Al to Cl, cc-pwCVnZ for the d block, and aug-cc-pwCVnZ less its highest diffuse shell for the heavier p block, with core potentials from Cu on. The d block's outer cores and the heavier p block's d shells are correlated, and other cores are frozen. On 14 small reactions of ours, the local approximation was 0.014 eV (0.6% of their mean size) from canonical CCSD(T) on average, and at most 0.04 eV (3%), and bound every complex a little too weakly.", "water": "With outer waters, a water molecule's chemical potential is the step from (H₂O)₁₂ to (H₂O)₁₃, by the means of about 16 searches of each. Without them, it's that of one molecule in the continuum, at 55.34 mol/L.", "properties": "Charges, spins and Wiberg's bond orders are of ωB97M-V's orbitals in SMD, in intrinsic atomic orbitals that are built on the free atoms' Hartree–Fock orbitals. The frontier levels are that calculation's too, where the lowest empty one is often a diffuse state, and the dipole is about the centre of mass.", "tests": "Of 464 species that were searched again with twice the starts, 13 came out over 14 kJ/mol lower with outer waters, which is 2.5 powers of ten in a constant, and 13 as much higher. The largest fall was 25 kJ/mol. Of 925 searches of outer waters on ions that had several, 1 ended over 25 kJ/mol above their middle one, or the lower of two. Such a stray is left out, but wouldn't be noticed in a complex with a ligand, which nearly always has only one. In 189 reactions with no outer waters, ωB97M-V/def2-QZVPPD was 2.9 kJ/mol from the main method on average (4.2% of their free energies' mean size). In 189 reactions with no outer waters, ωB97M-V by Psi4 was 0.9 kJ/mol from the main method on average (1.3% of their free energies' mean size).", "runs": "The runs below include those on rival forms, whose warnings needn't apply to the forms that are used."}, "results": [{"model": "with 12 outer waters", "equation": "[GeCl(H₂O)₂]⁺ + Cl⁻ ⇌ [GeCl₂(H₂O)] + H₂O", "known_error": "Against 553 binding constants that were measured, or follow from measured constants, ωB97M-V's values with 12 outer waters were 2.5 powers of ten off on average (50% of their mean size), with a mean error of +1.8. The other methods' average misses were: PBE0-D3(BJ) 3.3, r²SCAN-D4 2.9, CCSD(T) 2.5 (on 131). Between like-charged cases that differ only in the ion or the ligand, the 2741 changes were off by 67% of their measured mean size, and 92% of the 1754 of a power of ten or more had the right sign. Within one oxidation state, the 2708 changes were off by 67% of their measured mean size, and 92% of the 1736 of a power of ten or more had the right sign. The check of ωB97M-V, whose marks were 2 powers of ten, 50% and 85%, was missed. For the 270 with a ligand that we class, like this one, as binding by one donor, the mean error was +0.3, with a standard deviation of 1.9. For the 47 with this case's charges, the mean error was +0.0, with a standard deviation of 2.1. For the 39 with this ligand, the mean error was −1.0, with a standard deviation of 2.0. Too few have this ion to give an error for those.", "scatter": "Independent searches of one solute's outer waters scatter by about 6 kJ/mol, which here is a standard deviation of about 1.5 in the value.", "log₁₀ K of binding": {"ωB97M-V": -1.4, "PBE0-D3(BJ)": -0.7, "r²SCAN-D4": -1.4, "CCSD(T)": 0.4}, "agreement": "The 4 methods differ in sign, and span 1.8, or 129% of ωB97M-V's value. They share the structures and the model of the water, whose errors aren't in that spread."}, {"model": "with no outer waters", "equation": "[GeCl(H₂O)₂]⁺ + Cl⁻ ⇌ [GeCl₂(H₂O)] + H₂O", "known_error": "Against 553 binding constants that were measured, or follow from measured constants, ωB97M-V's values with no outer waters were 9.3 powers of ten off on average (185% of their mean size), with a mean error of +9.3. The other methods' average misses were: PBE0-D3(BJ) 10.0, r²SCAN-D4 10.1, LC-ωPBE-D3(BJ) 10.4, CCSD(T) 9.1 (on 188). Between like-charged cases that differ only in the ion or the ligand, the 2741 changes were off by 121% of their measured mean size, and 93% of the 1754 of a power of ten or more had the right sign. Within one oxidation state, the 2708 changes were off by 120% of their measured mean size, and 93% of the 1736 of a power of ten or more had the right sign. The check of ωB97M-V, whose marks were 2 powers of ten, 50% and 85%, was missed. For the 270 with a ligand that we class, like this one, as binding by one donor, the mean error was +6.9, with a standard deviation of 5.1. For the 47 with this case's charges, the mean error was +7.4, with a standard deviation of 4.2. For the 39 with this ligand, the mean error was +8.3, with a standard deviation of 4.2. Too few have this ion to give an error for those.", "log₁₀ K of binding": {"ωB97M-V": 11.7, "PBE0-D3(BJ)": 13.4, "r²SCAN-D4": 13.4, "LC-ωPBE-D3(BJ)": 12.5, "CCSD(T)": 13.6}, "agreement": "The 5 methods agree in sign, and span 1.9, or 16% of ωB97M-V's value. They share the structures and the model of the water, whose errors aren't in that spread.", "in_another_continuum": {"ωB97M-V in C-PCM": 11.4}}], "free_energy's_parts_kJ_per_mol": {"ωB97M-V energy in a vacuum": -572.1, "ωB97M-V SMD solvation": 508.3, "B3LYP-D4 nuclear motion, with spin and symmetry": -3.3, "total with no outer waters": -67.0, "ωB97M-V change to the model with outer waters": 75.2, "total with 12 outer waters": 8.1}, "species": [{"species": "[GeCl(H₂O)₂]⁺", "spin": "singlet", "coordination_number": 3, "shape": "trigonal pyramidal", "bonds_to_the_centre": [{"donor": "Cl", "B3LYP-D4_lengths_Å": [2.263], "ωB97M-V_bond_orders": [0.91]}, {"donor": "H₂O", "B3LYP-D4_lengths_Å": [2.097, 2.1], "ωB97M-V_bond_orders": [0.45, 0.45]}], "ωB97M-V_charges_e": {"Ge": 0.89, "Cl": -0.4, "H₂O, on average": 0.26}, "most_positive_proton": {"on": "O", "ωB97M-V_charge_e": 0.456, "B3LYP-D4_bond_length_Å": 0.976}, "ωB97M-V_levels_eV": {"highest filled": -10.334, "lowest empty": 0.589}, "ωB97M-V_dipole_D": 11.3, "ωB97M-V_SMD_solvation_energy_kJ_per_mol": -347.0, "CCSD_T1_diagnostic": 0.0121, "B3LYP-D4_zero_point_energy_kJ_per_mol": 131.5, "symmetry_number": 1, "searched": {"relaxations by the learned potential": 132, "constitutions ranked by DFT": 4, "forms that DFT began to relax": 6}, "other_forms": [{"form": "[GeCl(H₂O)₃]⁺", "spin": "singlet", "shape": "seesaw", "donors": {"Cl": 1, "H₂O": 3}, "free_energy_above_it_with_no_outer_waters_kJ_per_mol": {"ωB97M-V": 4.4, "PBE0-D3(BJ)": 4.4, "r²SCAN-D4": 1.7, "LC-ωPBE-D3(BJ)": 9.0}}, {"form": "[GeCl(H₂O)₄]⁺", "spin": "singlet", "shape": "square pyramidal", "donors": {"Cl": 1, "H₂O": 4}, "free_energy_above_it_with_no_outer_waters_kJ_per_mol": {"ωB97M-V": 21.4, "PBE0-D3(BJ)": 21.1, "r²SCAN-D4": 19.2, "LC-ωPBE-D3(BJ)": 29.0}}], "forms_compared_with_outer_waters": {"about": "Each is from its own search, and as DFT left it. Their free energies are by ωB97M-V and the learned potential's vibrations, and are unsure by about 10 kJ/mol. ", "forms": [{"form": "[GeCl(H₂O)₂]⁺", "spin": "singlet", "shape": "trigonal pyramidal", "donors": {"Cl": 1, "H₂O": 2}, "free_energy_kJ_per_mol": 0}, {"form": "[GeCl(H₂O)₃]⁺", "spin": "singlet", "shape": "seesaw", "donors": {"Cl": 1, "H₂O": 3}, "free_energy_kJ_per_mol": 2}]}, "its_clusters_with_outer_waters": [{"hydrogen_bonds_given_to_the_outer_waters": 4, "hydrogen_bonds_taken_from_them": 1, "ωB97M-V_charge_on_them_e": 0.45, "B3LYP-D4_bonds_to_the_centre_Å": {"Cl": [2.305], "H₂O": [1.999, 2.027]}, "ωB97M-V_chemical_potential_less_that_with_no_outer_waters_kJ_per_mol": -37.6}]}, {"species": "Cl⁻", "spin": "singlet", "ωB97M-V_most_negative_donor's_charge_e": -1.0, "ωB97M-V_levels_eV": {"highest filled": -8.9, "lowest empty": 2.17}, "ωB97M-V_dipole_D": 0.0, "ωB97M-V_SMD_solvation_energy_kJ_per_mol": -269.7, "CCSD_T1_diagnostic": 0.0066, "B3LYP-D4_zero_point_energy_kJ_per_mol": 0.0, "symmetry_number": 1, "its_clusters_with_outer_waters": [{"hydrogen_bonds_given_to_the_outer_waters": 0, "hydrogen_bonds_taken_from_them": 4, "ωB97M-V_charge_on_them_e": -0.25, "ωB97M-V_chemical_potential_less_that_with_no_outer_waters_kJ_per_mol": -32.2}, {"hydrogen_bonds_given_to_the_outer_waters": 0, "hydrogen_bonds_taken_from_them": 4, "ωB97M-V_charge_on_them_e": -0.27, "ωB97M-V_chemical_potential_less_that_with_no_outer_waters_kJ_per_mol": -30.5}, {"hydrogen_bonds_given_to_the_outer_waters": 0, "hydrogen_bonds_taken_from_them": 4, "ωB97M-V_charge_on_them_e": -0.26, "ωB97M-V_chemical_potential_less_that_with_no_outer_waters_kJ_per_mol": -31.9}]}, {"species": "[GeCl₂(H₂O)]", "spin": "singlet", "coordination_number": 3, "shape": "trigonal pyramidal", "bonds_to_the_centre": [{"donor": "Cl", "B3LYP-D4_lengths_Å": [2.307, 2.308], "ωB97M-V_bond_orders": [0.83, 0.83]}, {"donor": "H₂O", "B3LYP-D4_lengths_Å": [2.188], "ωB97M-V_bond_orders": [0.38]}], "ωB97M-V_charges_e": {"Ge": 0.68, "Cl, on average": -0.45, "H₂O": 0.22}, "most_positive_proton": {"on": "O", "ωB97M-V_charge_e": 0.445, "B3LYP-D4_bond_length_Å": 0.975}, "ωB97M-V_levels_eV": {"highest filled": -9.324, "lowest empty": 0.698}, "ωB97M-V_dipole_D": 8.83, "ωB97M-V_SMD_solvation_energy_kJ_per_mol": -77.6, "CCSD_T1_diagnostic": 0.0125, "B3LYP-D4_zero_point_energy_kJ_per_mol": 69.9, "symmetry_number": 1, "searched": {"relaxations by the learned potential": 132, "constitutions ranked by DFT": 6, "forms that DFT began to relax": 6}, "other_forms": [{"form": "[GeCl₂(H₂O)₂]", "spin": "singlet", "shape": "seesaw", "donors": {"Cl": 2, "H₂O": 2}, "free_energy_above_it_with_no_outer_waters_kJ_per_mol": {"ωB97M-V": 13.8, "PBE0-D3(BJ)": 14.3, "r²SCAN-D4": 13.1, "LC-ωPBE-D3(BJ)": 17.4}}], "B3LYP-D4_harmonic_wavenumbers_cm⁻¹": "113 123 156 161 257 277 320 532 678 1601 3700 3773", "B3LYP-D4_atoms_Å": "Ge 0.000 0.000 0.000; Cl 0.241 1.268 1.913; Cl -1.818 1.108 -0.889; O 1.328 1.378 -1.061; H 2.266 1.265 -0.816; H 1.299 1.271 -2.029", "forms_compared_with_outer_waters": {"about": "Each is from its own search, and as DFT left it. Their free energies are by ωB97M-V and the learned potential's vibrations, and are unsure by about 10 kJ/mol. ", "forms": [{"form": "[GeCl₂(H₂O)]", "spin": "singlet", "shape": "trigonal pyramidal", "donors": {"Cl": 2, "H₂O": 1}, "free_energy_kJ_per_mol": 0}, {"form": "[GeCl₂(H₂O)₂]", "spin": "singlet", "shape": "seesaw", "donors": {"Cl": 2, "H₂O": 2}, "free_energy_kJ_per_mol": 30}]}, "its_clusters_with_outer_waters": [{"hydrogen_bonds_given_to_the_outer_waters": 2, "hydrogen_bonds_taken_from_them": 3, "ωB97M-V_charge_on_them_e": 0.15, "B3LYP-D4_bonds_to_the_centre_Å": {"Cl": [2.342, 2.395], "H₂O": [1.986]}, "ωB97M-V_chemical_potential_less_that_with_no_outer_waters_kJ_per_mol": -3.0}], "the_first_cluster's_B3LYP-D4_atoms_Å": "Ge 0.000 0.000 0.000; Cl 0.749 -1.559 1.579; Cl 0.080 1.887 1.472; O 1.831 0.256 -0.725; H 2.661 0.378 -0.136; H 1.890 0.847 -1.555; O 3.924 0.439 0.768; H 4.105 -0.523 0.899; H 3.587 0.764 1.645; O 1.513 6.797 -0.156; H 1.641 5.855 0.111; H 0.571 6.873 -0.372; O 2.962 1.494 3.076; H 2.031 1.601 2.807; H 3.355 2.390 2.963; O 5.963 3.714 -1.509; H 6.006 3.202 -0.653; H 6.593 3.289 -2.112; O 5.924 2.406 0.830; H 5.329 1.631 0.723; H 5.403 3.008 1.408; O 1.890 1.738 -2.836; H 2.427 2.553 -2.640; H 2.331 1.305 -3.583; O 2.209 4.186 0.416; H 1.545 3.496 0.596; H 2.595 3.973 -0.474; O 3.288 3.869 -2.058; H 4.261 3.749 -1.932; H 3.179 4.818 -2.321; O 3.149 6.586 -2.424; H 4.064 6.667 -2.067; H 2.561 6.760 -1.654; O 3.977 -2.294 1.125; H 4.177 -2.794 0.318; H 3.003 -2.304 1.186; O 4.111 3.898 2.327; H 4.233 4.709 2.842; H 3.426 4.103 1.637; O 5.722 6.474 -1.356; H 6.442 6.901 -1.842; H 5.906 5.507 -1.417"}], "run_times": ["a search by a learned potential (OrbMol-v2, with a cheap continuum), with single points and forces by B3LYP-D4 in C-PCM water in PySCF, 2 runs (12 to 14 atoms): 79 to 92 s each on 8 vCPUs (AMD EPYC).", "relaxation of the likeliest forms by B3LYP-D4 in C-PCM water, in PySCF, 2 runs (12 to 14 atoms): 163 to 222 s each on 8 vCPUs (AMD EPYC).", "a search by a learned potential (OrbMol-v2, with a cheap continuum), with single points by B3LYP-D4 in C-PCM water in PySCF (3 atoms): 18 s on 8 vCPUs (AMD EPYC).", "relaxation of the likeliest forms by B3LYP-D4 in C-PCM water, in PySCF (3 atoms): 17 s on 4 vCPUs (AMD EPYC).", "vibrations by B3LYP-D4 in C-PCM water, in PySCF, 5 runs (3 to 11 atoms): 5 to 214 s each on 4 vCPUs (AMD EPYC, Intel Xeon).", "def2-TZVPD single points in PySCF, in four functionals in SMD water, and in ωB97M-V also in C-PCM and a vacuum, 8 runs (1 to 14 atoms): 9 to 188 s each on 4 vCPUs (AMD EPYC, Intel Xeon).", "vibrations by B3LYP-D4 in C-PCM water, in PySCF (14 atoms): 188 s on 16 vCPUs (AMD EPYC).", "a search of outer waters by a learned potential (OrbMol-v2, with a cheap continuum), 8 runs (37 to 50 atoms): 419 to 956 s each on 32 vCPUs (AMD EPYC, Intel Xeon).", "relaxation with outer waters by B3LYP-D4 in C-PCM water, in PySCF, 8 runs (37 to 50 atoms): 310 to 914 s each on 16 vCPUs (AMD EPYC, Intel Xeon).", "def2-TZVPD single points in PySCF, in three functionals in SMD water, 5 runs (42 to 50 atoms): 513 to 881 s each on 16 vCPUs (AMD EPYC).", "vibrations with outer waters by B3LYP-D4 in C-PCM water, in PySCF, 5 runs (37 to 44 atoms): 642 to 2,252 s each on 32 vCPUs (AMD EPYC).", "single point by B3LYP-D4 in C-PCM water, in PySCF (1 atoms): 11 s on 4 vCPUs (AMD EPYC).", "def2-TZVPD single points in PySCF, in three functionals in SMD water, 3 runs (37 atoms): 535 to 639 s each on 8 vCPUs (AMD EPYC, Intel Xeon)."]}